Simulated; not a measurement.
{"series": "Ions by the loss of X from OsX2, in the gas", "what_changes": "the ligand X", "about": "These values are gathered from the members' own records, and the series may have further members that aren't given here. A pair of members is compared in the methods that have both. The methods disagree on it if two put it in opposite orders, each by more than any stated margin, and it's otherwise too close to tell if one is within that margin. Signs are counted likewise. A percentage is null where the mean size is within the margin. Agreement between methods doesn't show that they're right.", "quantities": [{"quantity": "the threshold at 0 K of dissociative attachment, with the electron on what is lost, in eV", "methods_and_checks": ["A threshold is the least energy that an electron has to bring for the parts at rest, with no barrier or resonance calculated, and a negative one means that the step gives out energy. Single points in PySCF, in a triple-zeta basis with diffuse functions (quadruple zeta for CCSD(T)), on ωB97X-D3(BJ) structures, with a shared spin–orbit shift and, unless the value is vertical, zero-point energy. A member may never have been made. Each ion has the lowest form that any start reached. Other isomers weren't searched for, and may lie lower. Thresholds of attachment aren't checked against measurements."], "members": [{"member": "e⁻ + OsCp2 → OsCp + Cp⁻ (X = Cp)", "note": "OsCp keeps 2 imaginary modes, of up to 76i cm⁻¹, which pushing the atoms that way didn't remove.", "ωB97M-V": 5.01, "PBE0-D3(BJ)": 4.92, "r²SCAN-D4": 4.8, "B2GP-PLYP-D3(BJ)": 5.1, "CCSD(T)": 4.86}, {"member": "e⁻ + OsH2 → OsH + H⁻ (X = H)", "ωB97M-V": 1.96, "PBE0-D3(BJ)": 2.27, "r²SCAN-D4": 2.34, "B2GP-PLYP-D3(BJ)": 2.21, "CCSD(T)": 2.05}, {"member": "e⁻ + OsMe2 → OsMe + CH3⁻ (X = Me)", "ωB97M-V": 2.63, "PBE0-D3(BJ)": 2.81, "r²SCAN-D4": 2.84, "B2GP-PLYP-D3(BJ)": 2.75, "CCSD(T)": 2.58}, {"member": "e⁻ + OsF2 → OsF + F⁻ (X = F)", "note": "The spin–orbit shift, which is only rough for a transition metal's ions, is 0.38 eV for this value.", "ωB97M-V": 1.83, "PBE0-D3(BJ)": 2.01, "r²SCAN-D4": 1.97, "B2GP-PLYP-D3(BJ)": 1.81, "CCSD(T)": 1.83}, {"member": "e⁻ + OsBr2 → OsBr + Br⁻ (X = Br)", "note": "The spin–orbit shift, which is only rough for a transition metal's ions, is 0.47 eV for this value.", "ωB97M-V": 0.33, "PBE0-D3(BJ)": 0.32, "r²SCAN-D4": 0.1, "B2GP-PLYP-D3(BJ)": 0.32, "CCSD(T)": 0.3}, {"member": "e⁻ + OsI2 → OsI + I⁻ (X = I)", "note": "The spin–orbit shift, which is only rough for a transition metal's ions, is 0.40 eV for this value. In r²SCAN-D4, OsI slid away from the electronic state that it started in.", "ωB97M-V": -0.02, "PBE0-D3(BJ)": 0.1, "r²SCAN-D4": -0.01, "B2GP-PLYP-D3(BJ)": 0.16, "CCSD(T)": 0.06}, {"member": "e⁻ + Os(OH)2 → Os(OH) + OH⁻ (X = OH, hydroxo)", "note": "The quintet of Os(OH)2 lies too close to its triplet to be sure of its spin.", "ωB97M-V": 2.64, "PBE0-D3(BJ)": 2.69, "r²SCAN-D4": 2.75, "B2GP-PLYP-D3(BJ)": 2.57, "CCSD(T)": 2.51}], "agreement": {"margin": 0.05, "all methods": {"on_each_member's_sign": {"agree": 6, "disagree": 0, "too_close_to_tell": 1}, "on_each_pair's_order": {"agree": 20, "disagree": 0, "too_close_to_tell": 1}}, "PBE0-D3(BJ) against ωB97M-V": {"on_each_member's_sign": {"agree": 6, "disagree": 0, "too_close_to_tell": 1}, "on_each_pair's_order": {"agree": 20, "disagree": 0, "too_close_to_tell": 1}, "mean_difference": 0.106, "mean_absolute_difference_as_percent_of_the_mean_size": 6.5, "mean_absolute_difference_in_changes_between_members_as_percent_of_their_mean_size": 8.3}, "r²SCAN-D4 against ωB97M-V": {"on_each_member's_sign": {"agree": 6, "disagree": 0, "too_close_to_tell": 1}, "on_each_pair's_order": {"agree": 20, "disagree": 0, "too_close_to_tell": 1}, "mean_difference": 0.0586, "mean_absolute_difference_as_percent_of_the_mean_size": 8.9, "mean_absolute_difference_in_changes_between_members_as_percent_of_their_mean_size": 13.7}, "B2GP-PLYP-D3(BJ) against ωB97M-V": {"on_each_member's_sign": {"agree": 6, "disagree": 0, "too_close_to_tell": 1}, "on_each_pair's_order": {"agree": 20, "disagree": 0, "too_close_to_tell": 1}, "mean_difference": 0.0771, "mean_absolute_difference_as_percent_of_the_mean_size": 5.1, "mean_absolute_difference_in_changes_between_members_as_percent_of_their_mean_size": 7.3}, "CCSD(T) against ωB97M-V": {"on_each_member's_sign": {"agree": 6, "disagree": 0, "too_close_to_tell": 1}, "on_each_pair's_order": {"agree": 20, "disagree": 0, "too_close_to_tell": 1}, "mean_difference": -0.0271, "mean_absolute_difference_as_percent_of_the_mean_size": 3.7, "mean_absolute_difference_in_changes_between_members_as_percent_of_their_mean_size": 5.8}}}, {"quantity": "the threshold at 0 K of dissociative ionisation, in eV", "methods_and_checks": ["A threshold is the least energy that an electron has to bring for the parts at rest, with no barrier or resonance calculated, and a negative one means that the step gives out energy. Single points in PySCF, in a triple-zeta basis with diffuse functions (quadruple zeta for CCSD(T)), on ωB97X-D3(BJ) structures, with a shared spin–orbit shift and, unless the value is vertical, zero-point energy. A member may never have been made. Each ion has the lowest form that any start reached. Other isomers weren't searched for, and may lie lower. The check that follows covers only the members that are marked as within it. On 16 measured thresholds of dissociative ionisation (of halomethanes, three hydrides and three carbonyls), ωB97M-V is off by a mean of 0.25 eV (2.1%), which passes the limit of 3% that was set beforehand, as do its trends."], "members": [{"member": "e⁻ + OsCp2 → OsCp⁺ + Cp + 2 e⁻ (X = Cp)", "ωB97M-V": 12.82, "PBE0-D3(BJ)": 12.79, "r²SCAN-D4": 12.74, "B2GP-PLYP-D3(BJ)": 13.04, "CCSD(T)": 12.9}, {"member": "e⁻ + OsH2 → OsH⁺ + H + 2 e⁻ (X = H)", "ωB97M-V": 11.06, "PBE0-D3(BJ)": 10.97, "r²SCAN-D4": 11.18, "B2GP-PLYP-D3(BJ)": 10.95, "CCSD(T)": 10.9}, {"member": "e⁻ + OsMe2 → OsMe⁺ + CH3 + 2 e⁻ (X = Me)", "ωB97M-V": 10.53, "PBE0-D3(BJ)": 10.42, "r²SCAN-D4": 10.5, "B2GP-PLYP-D3(BJ)": 10.53, "CCSD(T)": 10.45}, {"member": "e⁻ + OsF2 → OsF⁺ + F + 2 e⁻ (X = F)", "ωB97M-V": 14.08, "PBE0-D3(BJ)": 14.03, "r²SCAN-D4": 14.22, "B2GP-PLYP-D3(BJ)": 14.07, "CCSD(T)": 14.08}, {"member": "e⁻ + OsBr2 → OsBr⁺ + Br + 2 e⁻ (X = Br)", "note": "The spin–orbit shift, which is only rough for a transition metal's ions, is 0.32 eV for this value.", "ωB97M-V": 12.03, "PBE0-D3(BJ)": 11.9, "r²SCAN-D4": 11.87, "B2GP-PLYP-D3(BJ)": 11.98, "CCSD(T)": 11.98}, {"member": "e⁻ + OsI2 → OsI⁺ + I + 2 e⁻ (X = I)", "note": "The spin–orbit shift, which is only rough for a transition metal's ions, is 0.37 eV for this value.", "ωB97M-V": 11.15, "PBE0-D3(BJ)": 11.21, "r²SCAN-D4": 11.18, "B2GP-PLYP-D3(BJ)": 11.2, "CCSD(T)": 11.11}, {"member": "e⁻ + Os(OH)2 → Os(OH)⁺ + OH + 2 e⁻ (X = OH, hydroxo)", "note": "The quintet of Os(OH)2 lies too close to its triplet to be sure of its spin.", "ωB97M-V": 12.71, "PBE0-D3(BJ)": 12.52, "r²SCAN-D4": 12.73, "B2GP-PLYP-D3(BJ)": 12.69, "CCSD(T)": 12.7}], "agreement": {"margin": 0.05, "all methods": {"on_each_member's_sign": {"agree": 7, "disagree": 0}, "on_each_pair's_order": {"agree": 19, "disagree": 0, "too_close_to_tell": 2}}, "PBE0-D3(BJ) against ωB97M-V": {"on_each_member's_sign": {"agree": 7, "disagree": 0}, "on_each_pair's_order": {"agree": 21, "disagree": 0}, "mean_difference": -0.0771, "mean_absolute_difference_as_percent_of_the_mean_size": 0.8, "mean_absolute_difference_in_changes_between_members_as_percent_of_their_mean_size": 6.4}, "r²SCAN-D4 against ωB97M-V": {"on_each_member's_sign": {"agree": 7, "disagree": 0}, "on_each_pair's_order": {"agree": 19, "disagree": 0, "too_close_to_tell": 2}, "mean_difference": 0.00571, "mean_absolute_difference_as_percent_of_the_mean_size": 0.7, "mean_absolute_difference_in_changes_between_members_as_percent_of_their_mean_size": 8.6}, "B2GP-PLYP-D3(BJ) against ωB97M-V": {"on_each_member's_sign": {"agree": 7, "disagree": 0}, "on_each_pair's_order": {"agree": 21, "disagree": 0}, "mean_difference": 0.0114, "mean_absolute_difference_as_percent_of_the_mean_size": 0.5, "mean_absolute_difference_in_changes_between_members_as_percent_of_their_mean_size": 7.7}, "CCSD(T) against ωB97M-V": {"on_each_member's_sign": {"agree": 7, "disagree": 0}, "on_each_pair's_order": {"agree": 21, "disagree": 0}, "mean_difference": -0.0371, "mean_absolute_difference_as_percent_of_the_mean_size": 0.5, "mean_absolute_difference_in_changes_between_members_as_percent_of_their_mean_size": 5.8}}}, {"quantity": "the threshold at 0 K of dissociative attachment, with the electron on what remains, in eV", "methods_and_checks": ["A threshold is the least energy that an electron has to bring for the parts at rest, with no barrier or resonance calculated, and a negative one means that the step gives out energy. Single points in PySCF, in a triple-zeta basis with diffuse functions (quadruple zeta for CCSD(T)), on ωB97X-D3(BJ) structures, with a shared spin–orbit shift and, unless the value is vertical, zero-point energy. A member may never have been made. Each ion has the lowest form that any start reached. Other isomers weren't searched for, and may lie lower. Thresholds of attachment aren't checked against measurements."], "members": [{"member": "e⁻ + OsCp2 → OsCp⁻ + Cp (X = Cp)", "note": "The quintet of OsCp⁻ lies too close to its triplet to be sure of its spin.", "ωB97M-V": 6.07, "PBE0-D3(BJ)": 5.92, "r²SCAN-D4": 5.64, "B2GP-PLYP-D3(BJ)": 6.19, "CCSD(T)": 5.94}, {"member": "e⁻ + OsH2 → OsH⁻ + H (X = H)", "note": "The quintet of OsH⁻ lies too close to its triplet to be sure of its spin. In the reference determinant of CCSD(T), OsH⁻ is a mixture of spins (⟨S²⟩ is 2.25, against 2.00 for a pure triplet), which makes CCSD(T) and B2GP-PLYP-D3(BJ) less sure.", "ωB97M-V": 1.96, "PBE0-D3(BJ)": 1.94, "r²SCAN-D4": 2.01, "B2GP-PLYP-D3(BJ)": 1.96, "CCSD(T)": 1.79}, {"member": "e⁻ + OsMe2 → OsMe⁻ + CH3 (X = Me)", "note": "The quintet of OsMe⁻ lies too close to its triplet to be sure of its spin. In the reference determinant of B2GP-PLYP-D3(BJ), OsMe⁻ is a mixture of spins (⟨S²⟩ is 2.32, against 2.00 for a pure triplet), which makes B2GP-PLYP-D3(BJ) less sure.", "ωB97M-V": 1.75, "PBE0-D3(BJ)": 1.71, "r²SCAN-D4": 1.63, "B2GP-PLYP-D3(BJ)": 1.75, "CCSD(T)": 1.52}, {"member": "e⁻ + OsF2 → OsF⁻ + F (X = F)", "ωB97M-V": 3.56, "PBE0-D3(BJ)": 3.6, "r²SCAN-D4": 3.64, "B2GP-PLYP-D3(BJ)": 3.52, "CCSD(T)": 3.38}, {"member": "e⁻ + OsBr2 → OsBr⁻ + Br (X = Br)", "note": "The spin–orbit shift, which is only rough for a transition metal's ions, is 0.32 eV for this value.", "ωB97M-V": 1.78, "PBE0-D3(BJ)": 1.78, "r²SCAN-D4": 1.59, "B2GP-PLYP-D3(BJ)": 1.74, "CCSD(T)": 1.59}, {"member": "e⁻ + OsI2 → OsI⁻ + I (X = I)", "note": "The spin–orbit shift, which is only rough for a transition metal's ions, is 0.41 eV for this value.", "ωB97M-V": 1.12, "PBE0-D3(BJ)": 1.18, "r²SCAN-D4": 1.11, "B2GP-PLYP-D3(BJ)": 1.17, "CCSD(T)": 0.97}, {"member": "e⁻ + Os(OH)2 → Os(OH)⁻ + OH (X = OH, hydroxo)", "note": "The quintet of Os(OH)2 lies too close to its triplet to be sure of its spin.", "ωB97M-V": 3.28, "PBE0-D3(BJ)": 3.2, "r²SCAN-D4": 3.3, "B2GP-PLYP-D3(BJ)": 3.25, "CCSD(T)": 3.06}], "agreement": {"margin": 0.05, "all methods": {"on_each_member's_sign": {"agree": 7, "disagree": 0}, "on_each_pair's_order": {"agree": 20, "disagree": 0, "too_close_to_tell": 1}}, "PBE0-D3(BJ) against ωB97M-V": {"on_each_member's_sign": {"agree": 7, "disagree": 0}, "on_each_pair's_order": {"agree": 20, "disagree": 0, "too_close_to_tell": 1}, "mean_difference": -0.0271, "mean_absolute_difference_as_percent_of_the_mean_size": 2.0, "mean_absolute_difference_in_changes_between_members_as_percent_of_their_mean_size": 4.6}, "r²SCAN-D4 against ωB97M-V": {"on_each_member's_sign": {"agree": 7, "disagree": 0}, "on_each_pair's_order": {"agree": 20, "disagree": 0, "too_close_to_tell": 1}, "mean_difference": -0.0857, "mean_absolute_difference_as_percent_of_the_mean_size": 4.6, "mean_absolute_difference_in_changes_between_members_as_percent_of_their_mean_size": 10.8}, "B2GP-PLYP-D3(BJ) against ωB97M-V": {"on_each_member's_sign": {"agree": 7, "disagree": 0}, "on_each_pair's_order": {"agree": 20, "disagree": 0, "too_close_to_tell": 1}, "mean_difference": 0.00857, "mean_absolute_difference_as_percent_of_the_mean_size": 1.4, "mean_absolute_difference_in_changes_between_members_as_percent_of_their_mean_size": 3.5}, "CCSD(T) against ωB97M-V": {"on_each_member's_sign": {"agree": 7, "disagree": 0}, "on_each_pair's_order": {"agree": 20, "disagree": 0, "too_close_to_tell": 1}, "mean_difference": -0.181, "mean_absolute_difference_as_percent_of_the_mean_size": 6.5, "mean_absolute_difference_in_changes_between_members_as_percent_of_their_mean_size": 2.3}}}]}